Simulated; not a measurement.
{"material": "amorphous Ge₁₈In₁₀S₆₄Te₈", "family": "infrared chalcogenide glasses", "design": {"base": "S", "second": "Ge", "second_percent": 18, "third": "In", "third_percent": 10, "fourth": "Te", "fourth_percent": 8}, "nominal_atomic_percent": {"Ge": 18.0, "In": 10.0, "S": 64.0, "Te": 8.0}, "method": "One cell of this glass, which learned potentials quenched from the melt and DFT then relaxed. One cell's values scatter about the glass's. The melts were cooled under a load, which was chosen to bring six trial glasses near their measured densities. So fast a quench leaves more disorder than a real glass has, and the composition may really crystallise or unmix. VASP then calculated the cells in r²SCAN+rVV10 at one k-point, without spin. A cell counts as relaxed if no force is over 0.15 eV/Å. A learned potential proposes how the ions follow a strain or a field, and directions in which it slides are pinned. That can leave one cell's modulus a fifth too high. The moduli are Voigt's averages, an upper bound. Neighbours are counted within 0.4 Å of the sum of their covalent radii but not across four-membered rings, and their means are over the atoms. The mean bond length averages each kind of bond's median. The formation energy is from the elements' crystals and molecules, whose runs had their own cutoff and k-meshes, with no correction. The electrons' responses are plain r²SCAN's. The spectrum is of independent electrons on a finer mesh, with the empty bands raised by HSE06's shift. Tauc's line is fitted where α is 100,000 to 400,000 per cm. The index is at 1550 nm, from that spectrum alone. The index leaves out the defects' absorption, below the Tauc gap or under 0.25 eV in r²SCAN. A nearly gapless cell's index can be a fifth from the others'.", "check_against_measurements": {"summary": "Against measurements on chalcogenide films and glasses, this method's mean error, and its root-mean-square error in a change, were: density 3% low and 4% (32 cases, and 1 with no value); Young's modulus 14% low and 20% (32 cases); index 7% high and 11% (18 cases); dielectric constant κ 4% high and 24% (8 cases, and 2 with no value); Tauc gap 22% low and 29% (27 cases). Over amorphous materials of all sorts, they were 1% high and 2% for 50 bond lengths, and 1% high and 13% for 53 coordination numbers. Between like materials the Tauc gap did no better than predicting no change. There were too few cases to judge dielectric constant κ. No formation energy or thermal conductivity was compared.", "properties": {"density": {"bar": "met", "least_change_taken_as_resolved": "10%"}, "Young's modulus": {"bar": "missed, with an error in a change of 20%, against a bar of 13% and 44% for predicting no change", "least_change_taken_as_resolved": "22%"}, "refractive index": {"bar": "missed, with an error in a change of 11%, against a bar of 3.5% and 22% for predicting no change", "least_change_taken_as_resolved": "13%"}, "mean bond length": {"bar": "missed, with an error in a change of 2.7% among films, against a bar of 2% and 22% for predicting no change", "least_change_taken_as_resolved": "4%"}, "mean coordination number": {"bar": "missed, with an error in a change of 13% (15% among films), against a bar of 10% and 69% for predicting no change", "least_change_taken_as_resolved": "17%"}}, "failed": {"Tauc gap, between like materials": "an error in a change of 29%, against a bar of 9% and 24% for predicting no change"}}, "atoms_in_the_cell": {"Ge": 18, "In": 10, "S": 64, "Te": 8}, "density_g_per_cm3": 3.473, "youngs_modulus_gpa": 20.869, "mean_coordination": 2.84, "mean_bond_length_angstrom": 2.37, "formation_energy_ev_per_atom": -0.28, "bulk_modulus_gpa": 15.704, "shear_modulus_gpa": 8.161, "failures": [], "structure_from_the_learned_potential": {"cubic_cell_side_angstrom": 13.799, "positions_angstrom": {"Ge": [[2.422, 3.368, 11.287], [11.149, 1.627, 12.547], [2.586, 4.046, 3.12], [2.379, 12.564, 7.531], [11.739, 8.518, 3.87], [2.92, 0.782, 12.607], [2.013, 8.827, 13.479], [12.788, 9.204, 11.779], [4.79, 7.495, 7.947], [1.341, 5.4, 0.273], [6.752, 10.993, 13.027], [4.849, 0.165, 5.954], [13.196, 5.016, 3.149], [8.427, 2.091, 0.645], [3.411, 12.012, 0.129], [0.333, 2.192, 4.847], [11.124, 3.859, 9.67], [2.657, 2.149, 7.886]], "In": [[5.289, 8.509, 1.762], [6.389, 5.516, 5.021], [6.028, 2.229, 3.183], [9.615, 10.736, 10.683], [6.175, 7.819, 11.853], [8.081, 5.483, 1.042], [7.907, 8.978, 5.555], [9.592, 6.309, 11.806], [7.933, 7.056, 8.572], [9.941, 9.175, 0.561]], "S": [[2.672, 3.969, 9.167], [1.692, 5.386, 11.878], [3.978, 7.748, 13.431], [5.308, 11.241, 1.027], [8.502, 6.595, 6.166], [1.866, 10.665, 0.948], [4.321, 2.355, 11.89], [10.275, 6.728, 0.331], [6.579, 10.06, 3.793], [9.706, 3.69, 1.432], [9.86, 9.456, 3.097], [4.835, 1.896, 7.368], [3.44, 8.411, 3.388], [9.135, 4.874, 9.787], [7.139, 5.562, 12.539], [8.909, 10.765, 6.982], [0.15, 13.05, 3.549], [12.229, 0.767, 9.393], [13.35, 4.296, 1.034], [6.675, 6.519, 2.753], [1.24, 3.234, 6.557], [6.584, 13.316, 12.632], [2.8, 8.196, 8.661], [12.261, 10.009, 13.712], [1.213, 9.261, 11.435], [2.755, 13.38, 5.52], [13.48, 9.684, 3.319], [12.326, 3.422, 4.453], [6.383, 9.025, 7.727], [9.472, 0.329, 5.309], [4.379, 6.147, 6.283], [0.765, 11.018, 7.604], [1.337, 5.697, 3.993], [1.553, 2.068, 3.013], [11.96, 10.258, 9.995], [8.851, 12.814, 9.62], [5.687, 6.317, 9.649], [9.108, 11.258, 13.093], [7.847, 3.537, 4.381], [3.133, 12.52, 11.767], [4.358, 3.661, 4.361], [12.025, 0.986, 0.618], [11.859, 13.707, 11.215], [11.436, 6.364, 3.472], [10.534, 1.819, 8.902], [1.029, 1.821, 12.071], [12.236, 6.984, 11.379], [3.133, 0.256, 0.955], [5.737, 12.171, 6.986], [0.661, 7.454, 0.778], [8.695, 8.34, 10.588], [5.955, 13.794, 4.093], [11.577, 8.641, 6.13], [13.358, 0.142, 5.34], [6.311, 2.743, 0.824], [3.259, 4.608, 1.098], [7.291, 8.838, 0.268], [1.745, 0.388, 8.923], [5.815, 10.188, 11.186], [11.959, 3.603, 11.732], [8.931, 1.798, 12.306], [12.659, 4.907, 8.449], [8.62, 0.172, 1.826], [4.267, 11.676, 8.351]], "Te": [[12.198, 7.246, 8.946], [9.03, 2.45, 6.265], [4.356, 10.155, 4.767], [12.035, 11.796, 2.891], [1.736, 9.036, 6.649], [10.617, 0.813, 3.009], [6.632, 13.347, 10.287], [11.193, 10.98, 6.436]]}}, "structure_relaxed_by_dft": {"cubic_cell_side_angstrom": 13.827, "positions_angstrom": {"Ge": [[2.388, 3.348, 11.299], [11.118, 1.692, 12.619], [2.563, 4.078, 3.149], [2.459, 12.538, 7.588], [11.781, 8.578, 3.79], [2.905, 0.763, 12.626], [1.993, 8.842, 13.468], [12.763, 9.252, 11.759], [4.938, 7.531, 8.013], [1.316, 5.419, 0.266], [6.774, 11.05, 13.029], [4.863, 0.138, 5.895], [13.191, 5.039, 3.149], [8.38, 2.165, 0.707], [3.409, 12.019, 0.114], [0.288, 2.2, 4.832], [11.203, 3.808, 9.544], [2.646, 2.106, 7.889]], "In": [[5.226, 8.603, 1.734], [6.461, 5.523, 5.058], [5.982, 2.297, 3.189], [9.572, 10.782, 10.661], [6.34, 7.848, 11.815], [8.114, 5.576, 1.092], [8.057, 8.925, 5.498], [9.663, 6.189, 11.861], [8.095, 7.04, 8.584], [9.928, 9.189, 0.519]], "S": [[2.648, 3.941, 9.173], [1.657, 5.374, 11.894], [3.983, 7.82, 13.401], [5.326, 11.281, 1.03], [8.643, 6.545, 6.159], [1.876, 10.669, 0.951], [4.302, 2.341, 11.89], [10.337, 6.729, 0.377], [6.624, 10.136, 3.856], [9.647, 3.704, 1.641], [9.83, 9.453, 3.115], [4.826, 1.858, 7.332], [3.47, 8.431, 3.47], [9.206, 4.825, 9.744], [7.199, 5.547, 12.593], [9.083, 10.686, 7.032], [0.117, 13.036, 3.562], [12.418, 0.784, 9.583], [13.344, 4.313, 1.034], [6.689, 6.616, 2.813], [1.149, 3.183, 6.61], [6.562, 13.369, 12.66], [2.988, 8.216, 8.849], [12.229, 10.082, 13.679], [1.171, 9.32, 11.434], [2.749, 13.325, 5.546], [13.465, 9.756, 3.096], [12.296, 3.426, 4.434], [6.547, 9.043, 7.718], [9.38, 0.148, 5.296], [4.459, 6.188, 6.355], [0.856, 10.972, 7.771], [1.293, 5.719, 4.019], [1.541, 2.081, 3.015], [11.939, 10.311, 9.97], [8.744, 12.85, 9.535], [5.829, 6.302, 9.68], [9.097, 11.326, 13.103], [7.874, 3.406, 4.533], [3.147, 12.523, 11.778], [4.323, 3.723, 4.417], [11.988, 1.073, 0.687], [11.663, 13.769, 11.268], [11.464, 6.393, 3.583], [10.935, 1.797, 8.551], [0.999, 1.796, 12.101], [12.259, 7.022, 11.377], [3.117, 0.229, 0.95], [5.802, 12.184, 6.912], [0.619, 7.475, 0.749], [8.788, 8.317, 10.661], [5.838, 13.816, 3.956], [11.865, 8.791, 6.056], [13.359, 0.135, 5.312], [6.253, 2.79, 0.809], [3.236, 4.646, 1.118], [7.294, 8.867, 0.281], [1.796, 0.339, 8.97], [5.865, 10.238, 11.184], [11.974, 3.604, 11.664], [8.906, 1.955, 12.386], [12.749, 5.022, 8.478], [8.593, 0.212, 1.829], [4.426, 11.761, 8.38]], "Te": [[12.136, 7.309, 8.949], [8.406, 1.988, 6.464], [4.446, 10.142, 4.844], [11.936, 11.873, 2.904], [1.781, 8.952, 6.883], [10.552, 0.857, 3.07], [6.611, 13.525, 10.308], [11.268, 11.095, 6.32]]}}, "run_times": ["melt and quench on a learned NEP in LAMMPS, and an anneal on PET-MAD-S 1.6, 6 runs (100 atoms): 1,230 to 1,374 s each on 4 vCPUs (AMD EPYC).", "r²SCAN+rVV10 relaxation in VASP, 6 runs (100 atoms): 342 to 2,182 s each on 16 vCPUs (AMD EPYC, Intel Xeon).", "r²SCAN response to a field in VASP, 3 runs (100 atoms): 1,069 to 5,692 s each on 16 vCPUs (AMD EPYC, Intel Xeon).", "r²SCAN+rVV10 force constants in VASP, 2 runs (100 atoms): 716 to 845 s each on 16 vCPUs (AMD EPYC).", "r²SCAN+rVV10 elastic constants in VASP, 6 runs (100 atoms): 717 to 1,407 s each on 16 vCPUs (AMD EPYC, Intel Xeon).", "HSE06 levels in VASP, 4 runs (100 atoms): 229 to 887 s each on 16 vCPUs (AMD EPYC, Intel Xeon).", "r²SCAN optical spectrum in VASP, 4 runs (100 atoms): 667 to 1,277 s each on 16 vCPUs (AMD EPYC, Intel Xeon).", "r²SCAN response to a field in VASP, with no result: 225 s on 16 vCPUs (AMD EPYC)."]}